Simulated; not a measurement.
{"property": "core-level binding energies and their shifts (XPS)", "surface": "bare amorphous InGaZnO₄", "species": "Hf(NMe2)4 (tetrakis(dimethylamido)hafnium), adsorbed whole. Its Hf is bonded to 2 O of the surface; 1 of its N is bonded to 1 In of the surface; 1 of its N is bonded to 1 Zn of the surface; 1 of its N is bonded to 1 Ga of the surface.", "structure_from": "r²SCAN+rVV10 in our DFT code relaxed it, after a search with a learned potential. It's the lowest structure found in which the adsorbate stays whole, and its reactions, which may lead lower, weren't searched for. In that functional it lies at -4.40 eV from the clean slab and the free adsorbate.", "series": ["Core levels after adsorption of compounds of Hf on bare amorphous InGaZnO₄, changing the ligands", "Core levels after adsorption of the compounds M(NMe2)4 on bare amorphous InGaZnO₄, changing the central atom M"], "slab": "The slab was cut from a glass that the learned potential PET-MAD-S 1.6 quenched from the melt, and that r²SCAN+rVV10 relaxed to zero stress. Its lower part is held, and carries three split water molecules. That potential placed the water, and annealed the slab, and r²SCAN+rVV10 then chose among several forms. Here its cell has 51 O, 12 Zn, 12 In, 12 Ga, 30 H, Hf, 8 C and 4 N in all, on 1.16 nm², which makes 0.86 of the added species per nm². This is one patch of 1.2 nm² of one glass, whose sites differ from each other and from other patches'.", "definition": "A binding energy is the energy that takes one electron out of that atom's core shell, with the other electrons relaxed and the nuclei held, as in the main line of an X-ray photoelectron spectrum (XPS). It counts from the clean face's vacuum level, with the substrate's own lines held where they are on the clean face, as spectra are aligned in practice. A measured spectrum counts from the sample's Fermi level, and so lies several eV lower, so it's the distances between the lines here, the substrate's included, that compare with one. A shift is this line less the other, so that a positive one is a higher binding energy. Its initial-state part is the change in the depth of the shell's Kohn–Sham level without a hole, and its final-state part is the rest, which is negative where the hole is better screened. Satellites, multiplets and vibrations are left out.", "method": "Plane-wave PAW DFT in VASP 6.6.1, in r²SCAN, HSE06 and PBEsol, all on that one structure, with a cutoff of 450 eV, real-space projectors, Gaussian smearing of 0.05 eV, the Γ point, and the Coulomb kernel cut off across the vacuum. The PAW files are O, Zn, In_d, Ga_d, H, Hf_sv_GW, C and N_GW. Each energy is the difference of two self-consistent total energies, with and without the hole (ΔSCF). The hole is spherical and has no spin, and the rest of the core is frozen. The runs have no spin. The electron leaves the slab. Our own classical correction turns the thin slab, with a hole in every cell, into a thick solid with one hole. It treats the hole as a charge in a layered dielectric (after Komsa and Pasquarello, Phys. Rev. Lett. 110, 095505, 2013), whose permittivity is the slab's own answer to a field in r²SCAN. With a hole the bands' fillings are held, with few or no empty bands, so VASP's warnings of too few bands and of their order are expected. The energy is minimised until a step gains under 3 meV, or for at most 16 steps (twice, if those still gain over 30), in PBEsol from the ground state's orbitals, and then in each other functional from the last one's. That aims at the state which grows out of the ground state, though where the hole pulls an empty level down, electrons can drift into it. Charges are Bader's, from critic2, and count the hole's own. They're only a rough guide to a shift, since a hole makes its atom's basin swell, and the border between two atoms of one element moves easily. So a species' gain of Bader electrons overstates what the hole draws from the slab, most of all where its atom is bonded to the surface. A bond here is a distance within about 0.4 Å of the sum of two covalent radii.", "scale": "The calculation gives only differences, so each functional is made to match one measured line of each element, which no shift depends on: Hf 4f7/2 at 14.2 eV from the Fermi level in hafnium (as given by the X-Ray Data Booklet), with HSE06 made to match r²SCAN on HfCl4 gas instead; N 1s at 405.52 eV in NH3 gas (as given by Jana and Herbert, 2023); C 1s at 290.84 eV in CH4 gas (as given by Wang and Chong, 2025); Zn 2p3/2 at 1021.8 eV from the Fermi level in zinc (as given by the X-Ray Data Booklet), with HSE06 made to match r²SCAN on ZnMe2 gas instead; In 3d5/2 at 443.9 eV from the Fermi level in indium (as given by the X-Ray Data Booklet), with HSE06 made to match r²SCAN on InMe3 gas instead; Ga 2p3/2 at 1116.4 eV from the Fermi level in gallium (as given by the X-Ray Data Booklet), with HSE06 made to match r²SCAN on GaMe3 gas instead; O 1s at 539.9 eV in H2O gas (as given by Ozaki et al., 2016). ", "known_errors": "Our lab check was on OH, water and small molecules on oxides, half of them on TiO₂. r²SCAN missed 14 measured shifts between two lines of one element in one sample by 0.30 eV on average, or 11% of their mean size (HSE06 by 0.31 eV and PBEsol by 0.29 eV), and by 1.1 at most, and had the right sign in 14 of the 14 of 0.2 eV or more. It missed 4 distances between lines of unlike elements by 0.34 eV on average, or 0.16% (HSE06 by 0.26 eV and PBEsol by 0.53 eV), and by 0.5 at most. That met our own marks. It had no case like this one, with such a species on this sort of substrate, so these values' errors may be larger. A transition metal's own line in a compound is less sure: r²SCAN missed 6 measured shifts of Ti, Cr, Fe and Co between gases by 0.45 eV on average, or 18% (HSE06 by 0.30 eV). The scale of Hf, Zn, In and Ga is set in a metallic crystal, and carries over to other materials less well. On such scales r²SCAN's binding energies of gases were off from measurements by -0.1 to +0.1 eV for Sn, -1.2 to -0.3 eV for Ti, -1.1 to -0.3 eV for Cr, +0.3 to +0.4 eV for Fe and +0.2 to +0.9 eV for Co (at most 0.3%), and no other element was tested. A distance between such a line and another element's has that error too, and shifts between like compounds should be surer. On the molecules by which we chose the PAW files, r²SCAN's shifts differed on average from those of all-electron PySCF, whose whole core relaxes, by 0.04 eV for Hf (2%; 3 molecules; 0.25 eV in the final-state part alone), 0.04 eV for N (1%; 8 molecules; 0.02 eV in the final-state part alone), 0.05 eV for C (1%; 10 molecules; 0.03 eV in the final-state part alone), 0.14 eV for Zn (6%; 3 molecules; 0.29 eV in the final-state part alone), 0.04 eV for In (2%; 3 molecules; 0.08 eV in the final-state part alone), 0.04 eV for Ga (2%; 4 molecules; 0.29 eV in the final-state part alone) and 0.03 eV for O (2%; 8 molecules; 0.05 eV in the final-state part alone). In tests on a few insulators and semiconductors, a line moved by 0.03 eV on average and 0.16 at most with the holes twice as far apart, at the same coverage (21 holes, in PBEsol); by 0.03 eV on average and 0.10 at most with a thicker slab (9 holes, in PBEsol); by 0.01 eV on average and 0.08 at most with a finer k-mesh (15 holes, in PBEsol); by 0.03 eV on average and 0.13 at most with a cutoff of 600 eV and exact projectors (9 holes, in r²SCAN). Between our thin slabs of one compound, the distance of the substrate's own lines from each other varies by up to about 0.4 eV (0.7 in SrTiO₃). No shift of a surface species from a free molecule was checked against measurements, and such a one also has the error of the face's vacuum level. The lines are for this coverage, and include the field of the species in the other cells. In three PBEsol tests outside metals, a quarter of the coverage moved a line by 0.14 to 0.37 eV, or 14 to 27% of the species' change to the vacuum level. A line also depends on its structure: bonds 0.02 Å shorter moved one molecule's Hf 4f by 0.22 eV.", "doubts_on_the_structure": ["It counts as whole, but has 1 Hf–N bond stretched by over 18%, and so has gone part of the way to a reaction."], "not_calculated": "The lines of 1 further sort of atom in or beside the species.", "substrate": {"about": "Its own lines are of a hole on one atom near the clean slab's middle, which is only 5 Å under its outermost atoms, moved by their initial-state shifts to the mean of that element's atoms there.", "binding_energy_eV": {"In 3d5/2": {"r²SCAN": 450.38, "HSE06": 450.5, "PBEsol": 450.19}, "Ga 2p3/2": {"r²SCAN": 1123.01, "HSE06": 1123.15, "PBEsol": 1122.76}, "Zn 2p3/2": {"r²SCAN": 1027.16, "HSE06": 1027.3, "PBEsol": 1027.0}, "O 1s": {"r²SCAN": 536.04, "HSE06": 536.05, "PBEsol": 536.09}}, "standard_deviation_of_those_atoms'_levels_in_r²SCAN_eV": {"In": 0.25, "Ga": 0.2, "Zn": 0.23, "O": 0.27}, "electronic_permittivity_in_the_slab's_middle_in_r²SCAN": 4.2, "change_of_the_vacuum_level_from_the_clean_face's_in_r²SCAN_eV": -1.49}, "lines": [{"line": "Hf 4f7/2", "atom": "Hf1", "which_is": "Hf in Hf(NMe2)4, bonded to 4 N, and to 2 O of the surface", "atoms_like_it_with_itself": 1, "bond_lengths_ang": {"N": [2.05, 2.27, 2.29, 2.41], "surface O": [2.03, 2.27]}, "height_over_the_clean_face's_outermost_heavy_atom_ang": 0.5, "binding_energy_eV": {"r²SCAN": 22.31, "HSE06": 22.36, "PBEsol": 21.91}, "shifts": [{"from": "free Hf(NMe2)4's Hf bonded to 4 N", "eV": {"r²SCAN": 2.11, "HSE06": 2.17, "PBEsol": 1.99}, "initial-state_part_in_r²SCAN_eV": 3.03, "final-state_part_in_r²SCAN_eV": -0.92}], "in_r²SCAN": {"bader_charge_without_and_with_the_hole_e": [2.53, 2.56], "species'_gain_of_bader_electrons_with_the_hole": 0.37, "correction_for_the_hole's_images_already_included_eV": 3.01}}, {"line": "N 1s", "atom": "N2", "which_is": "N in Hf(NMe2)4, bonded to 2 C and Hf, and to Ga of the surface", "atoms_like_it_with_itself": 1, "bond_lengths_ang": {"C": [1.47, 1.48], "Hf": [2.29], "surface Ga": [2.05]}, "height_over_the_clean_face's_outermost_heavy_atom_ang": 0.0, "binding_energy_eV": {"r²SCAN": 404.07, "HSE06": 404.19, "PBEsol": 404.18}, "shifts": [{"from": "free Hf(NMe2)4's N bonded to 2 C and Hf", "eV": {"r²SCAN": 1.11, "HSE06": 1.19, "PBEsol": 1.05}, "initial-state_part_in_r²SCAN_eV": 2.2, "final-state_part_in_r²SCAN_eV": -1.09}], "in_r²SCAN": {"bader_charge_without_and_with_the_hole_e": [-1.28, -1.21], "species'_gain_of_bader_electrons_with_the_hole": 0.24, "correction_for_the_hole's_images_already_included_eV": 2.93}}, {"line": "C 1s", "atom": "C3", "which_is": "C in Hf(NMe2)4, bonded to 3 H and N", "atoms_like_it_with_itself": 8, "bond_lengths_ang": {"H": [1.09, 1.1, 1.1], "N": [1.45]}, "height_over_the_clean_face's_outermost_heavy_atom_ang": 3.1, "binding_energy_eV": {"r²SCAN": 291.5, "HSE06": 291.56, "PBEsol": 291.44}, "shifts": [{"from": "free Hf(NMe2)4's C bonded to 3 H and N (the mean of 8 such atoms, at 290.92 eV in r²SCAN, which lie from 290.85 to 290.98)", "eV": {"r²SCAN": 0.59, "HSE06": 0.62, "PBEsol": 0.55}, "initial-state_part_in_r²SCAN_eV": 1.48, "final-state_part_in_r²SCAN_eV": -0.89}], "in_r²SCAN": {"bader_charge_without_and_with_the_hole_e": [0.41, -0.73], "species'_gain_of_bader_electrons_with_the_hole": 0.2, "range_of_the_like_atoms'_initial-state_shifts_from_this_one_eV": [-0.24, 0.43], "correction_for_the_hole's_images_already_included_eV": 3.29}}, {"line": "N 1s", "atom": "N4", "which_is": "N in Hf(NMe2)4, bonded to 2 C and Hf, and to Zn of the surface", "atoms_like_it_with_itself": 1, "bond_lengths_ang": {"C": [1.47, 1.49], "Hf": [2.27], "surface Zn": [2.05]}, "height_over_the_clean_face's_outermost_heavy_atom_ang": 0.5, "binding_energy_eV": {"r²SCAN": 404.39, "HSE06": 404.49, "PBEsol": 404.48}, "shifts": [{"from": "free Hf(NMe2)4's N bonded to 2 C and Hf", "eV": {"r²SCAN": 1.43, "HSE06": 1.49, "PBEsol": 1.36}, "initial-state_part_in_r²SCAN_eV": 2.53, "final-state_part_in_r²SCAN_eV": -1.1}], "in_r²SCAN": {"bader_charge_without_and_with_the_hole_e": [-1.27, -1.21], "species'_gain_of_bader_electrons_with_the_hole": 0.28, "correction_for_the_hole's_images_already_included_eV": 2.96}}, {"line": "N 1s", "atom": "N5", "which_is": "N in Hf(NMe2)4, bonded to 2 C and Hf, and to In of the surface", "atoms_like_it_with_itself": 1, "bond_lengths_ang": {"C": [1.47, 1.48], "Hf": [2.41], "surface In": [2.2]}, "height_over_the_clean_face's_outermost_heavy_atom_ang": 0.7, "binding_energy_eV": {"r²SCAN": 403.89, "HSE06": 404.0, "PBEsol": 404.0}, "shifts": [{"from": "free Hf(NMe2)4's N bonded to 2 C and Hf", "eV": {"r²SCAN": 0.93, "HSE06": 1.0, "PBEsol": 0.87}, "initial-state_part_in_r²SCAN_eV": 2.11, "final-state_part_in_r²SCAN_eV": -1.18}], "in_r²SCAN": {"bader_charge_without_and_with_the_hole_e": [-1.27, -1.2], "species'_gain_of_bader_electrons_with_the_hole": 0.28, "correction_for_the_hole's_images_already_included_eV": 2.99}}, {"line": "N 1s", "atom": "N6", "which_is": "N in Hf(NMe2)4, bonded to 2 C and Hf", "atoms_like_it_with_itself": 1, "bond_lengths_ang": {"C": [1.45, 1.45], "Hf": [2.05]}, "height_over_the_clean_face's_outermost_heavy_atom_ang": 2.5, "binding_energy_eV": {"r²SCAN": 403.63, "HSE06": 403.68, "PBEsol": 403.76}, "shifts": [{"from": "free Hf(NMe2)4's N bonded to 2 C and Hf", "eV": {"r²SCAN": 0.67, "HSE06": 0.68, "PBEsol": 0.63}, "initial-state_part_in_r²SCAN_eV": 1.64, "final-state_part_in_r²SCAN_eV": -0.97}], "in_r²SCAN": {"bader_charge_without_and_with_the_hole_e": [-1.29, -1.2], "species'_gain_of_bader_electrons_with_the_hole": 0.24, "correction_for_the_hole's_images_already_included_eV": 3.18}}, {"line": "Zn 2p3/2", "atom": "Zn7", "which_is": "surface Zn bonded to 3 O, and to N of the species", "atoms_like_it_with_itself": 1, "bond_lengths_ang": {"O": [1.96, 1.99, 2.02], "species N": [2.05]}, "height_over_the_clean_face's_outermost_heavy_atom_ang": -1.5, "binding_energy_eV": {"r²SCAN": 1027.46, "HSE06": 1027.61, "PBEsol": 1027.28}, "shifts": [{"from": "the substrate's own line", "eV": {"r²SCAN": 0.3, "HSE06": 0.31, "PBEsol": 0.29}, "initial-state_part_in_r²SCAN_eV": 0.45, "final-state_part_in_r²SCAN_eV": -0.15}], "in_r²SCAN": {"bader_charge_without_and_with_the_hole_e": [1.23, 1.8], "correction_for_the_hole's_images_already_included_eV": 2.8}}, {"line": "In 3d5/2", "atom": "In8", "which_is": "surface In bonded to 4 O, and to N of the species", "atoms_like_it_with_itself": 1, "bond_lengths_ang": {"O": [2.0, 2.08, 2.23, 2.32], "species N": [2.2]}, "height_over_the_clean_face's_outermost_heavy_atom_ang": -1.1, "binding_energy_eV": {"r²SCAN": 450.2, "HSE06": 450.3, "PBEsol": 450.02}, "shifts": [{"from": "the substrate's own line", "eV": {"r²SCAN": -0.19, "HSE06": -0.2, "PBEsol": -0.17}, "initial-state_part_in_r²SCAN_eV": -0.13, "final-state_part_in_r²SCAN_eV": -0.06}], "in_r²SCAN": {"bader_charge_without_and_with_the_hole_e": [1.82, 2.23], "correction_for_the_hole's_images_already_included_eV": 2.83}}, {"line": "Ga 2p3/2", "atom": "Ga9", "which_is": "surface Ga bonded to 4 O, and to N of the species", "atoms_like_it_with_itself": 1, "bond_lengths_ang": {"O": [1.84, 1.92, 1.95, 2.02], "species N": [2.05]}, "height_over_the_clean_face's_outermost_heavy_atom_ang": -2.0, "binding_energy_eV": {"r²SCAN": 1123.05, "HSE06": 1123.22, "PBEsol": 1122.8}, "shifts": [{"from": "the substrate's own line", "eV": {"r²SCAN": 0.04, "HSE06": 0.07, "PBEsol": 0.04}, "initial-state_part_in_r²SCAN_eV": -0.03, "final-state_part_in_r²SCAN_eV": 0.07}], "in_r²SCAN": {"bader_charge_without_and_with_the_hole_e": [1.9, 2.26], "correction_for_the_hole's_images_already_included_eV": 2.78}}, {"line": "O 1s", "atom": "O10", "which_is": "surface O bonded to Ga, Zn and In, and to Hf of the species", "atoms_like_it_with_itself": 1, "bond_lengths_ang": {"Ga": [1.95], "Zn": [1.99], "In": [2.27], "species Hf": [2.27]}, "height_over_the_clean_face's_outermost_heavy_atom_ang": -1.7, "binding_energy_eV": {"r²SCAN": 536.0, "HSE06": 536.01, "PBEsol": 536.05}, "shifts": [{"from": "the substrate's own line", "eV": {"r²SCAN": -0.04, "HSE06": -0.04, "PBEsol": -0.04}, "initial-state_part_in_r²SCAN_eV": 0.09, "final-state_part_in_r²SCAN_eV": -0.13}], "in_r²SCAN": {"bader_charge_without_and_with_the_hole_e": [-1.33, -0.83], "correction_for_the_hole's_images_already_included_eV": 2.8}}], "agreement_of_the_functionals": {"shifts_whose_sign_they_agree_on": 8, "shifts_whose_sign_they_disagree_on": 0, "other_shifts_within_0.1_eV_of_zero_in_one_or_more": 2, "their_mean_span": "0.08 eV, or 11% of the shifts' mean size"}, "clean_face's_top_atoms'_binding_energies_in_r²SCAN_eV": ["Ga bonded to 4 O, 2.5 Å deep: 1122.68", "Ga bonded to 4 O, 1.2 Å deep: 1123.17", "Zn bonded to 3 O, 3.0 Å deep: 1027.48", "Zn bonded to 3 O, 1.9 Å deep: 1028.13", "O bonded to Ga and In, 0.0 Å deep: 535.19", "In bonded to 4 O, 1.1 Å deep: 450.23", "O bonded to 2 Ga and Zn, 3.1 Å deep: 536.43", "O bonded to Zn and 2 Ga, 0.9 Å deep: 537.14", "O bonded to Ga, Zn and In, 2.0 Å deep: 536.06", "O bonded to Ga, Zn and In, 2.1 Å deep: 536.50", "O bonded to 3 Ga, 2.8 Å deep: 535.98", "O bonded to 3 Ga, 1.5 Å deep: 537.15", "O bonded to 2 Ga, 0.4 Å deep: 535.70"], "structure": {"about": "In Å, with z along the outward normal. The atoms with lines are numbered, and the rest of the species and the slab's nearest atoms follow.", "cell_ang": [[10.829, 0.0, 0.0], [0.318, 10.751, 0.0], [0.0, 0.0, 26.0]], "atoms": ["Hf1 0.00 0.00 0.00", "N2 -1.95 1.13 -0.43", "C3 -0.10 1.73 2.62", "N4 -0.52 -2.21 0.03", "N5 2.36 -0.39 0.29", "N6 -0.14 0.42 2.00", "Zn7 -0.93 -2.23 -1.97", "In8 2.81 0.74 -1.54", "Ga9 -1.76 1.15 -2.47", "O10 -0.50 -0.30 -2.19", "C -3.16 0.35 -0.09", "C -2.13 2.44 0.20", "H -3.17 0.14 0.99", "H -4.07 0.91 -0.33", "H -3.20 -0.58 -0.65", "H -2.95 3.01 -0.27", "H -1.21 3.03 0.16", "H -2.38 2.32 1.26", "C 0.46 -3.25 0.33", "C -1.73 -2.56 0.83", "H 0.03 -4.25 0.18", "H 1.35 -3.15 -0.29", "H 0.80 -3.20 1.37", "H -2.50 -1.81 0.74", "H -1.47 -2.67 1.89", "H -2.14 -3.52 0.49", "C 2.83 0.47 1.39", "C 3.19 -1.59 0.34", "H 2.33 1.44 1.37", "H 3.91 0.64 1.32", "H 2.62 0.00 2.36", "H 3.05 -2.24 -0.53", "H 4.26 -1.32 0.35", "H 3.00 -2.19 1.24", "C -0.09 -0.61 3.01", "H 0.00 2.52 1.88", "H -1.00 1.93 3.22", "H 0.76 1.80 3.30", "H 0.11 -1.59 2.58", "H 0.71 -0.41 3.74", "H -1.03 -0.69 3.59", "O -3.48 0.71 -2.95", "O -1.05 2.94 -2.48", "O -2.79 -2.26 -2.58", "O 4.73 1.27 -1.41", "O -1.06 1.04 -4.37", "O 0.41 -3.39 -2.94", "O 0.96 1.65 -0.70", "O 2.19 -0.73 -2.87", "O -2.83 -5.08 -0.92", "In 0.59 -0.26 -4.19", "O 2.19 2.44 -3.00", "Zn 1.76 5.86 -2.00", "O 0.54 4.64 -1.40", "Zn 2.37 -2.58 -2.89", "O 3.44 6.56 -2.12", "Ga -1.63 -6.06 -1.87", "Ga 0.75 2.90 -2.01", "Ga 5.52 1.07 -3.00", "Ga -3.25 -4.01 -2.36", "Ga -0.17 -3.79 -4.69", "Ga -1.33 2.64 -5.30", "O -1.88 -4.98 -3.36", "In -3.56 -1.00 -4.17", "O -2.86 3.44 -4.66"]}, "run_times": ["the ground state of a slab in VASP, in PBEsol and then r²SCAN and then HSE06, with its answer to a field (130 atoms): 3,158 s on 16 vCPUs (AMD EPYC).", "a core hole of a slab in VASP, in PBEsol and then r²SCAN and then HSE06, 10 runs (130 atoms): 1,111 to 2,618 s each on 16 vCPUs (AMD EPYC, Intel Xeon)."]}